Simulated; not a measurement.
{"formula": "Bi3GaS6", "space_group": "Cmc2_1", "property": "second-order optical susceptibility", "method": {"name": "r²SCAN perturbation theory to third order, for the electrons at low frequency with the ions held, on the structure from r²SCAN+rVV10", "program": "The DFT code, with our own scripts for the figures over directions", "known_error": "In our tests on 17 crystals with gaps over 1.5 eV in r²SCAN, a main entry was typically 15% from the one measured with infrared light and at worst 3 times it, in NaNO₂, and small entries were far rougher."}, "notes": ["The response has local fields but no excitons, and keeps r²SCAN's own gap, which is about 1.8 eV on its k-mesh, though a mesh can miss the band edges.", "d is half of χ⁽²⁾, in Voigt's notation with x, y and z along a, b and c. Symmetry, and Kleinman's at low frequency, gives the entries that aren't listed, and all change sign in the inverted crystal.", "A powder's d is Kurtz and Perry's root mean square over orientations, which ignores phase matching. The largest d is a size, without its sign.", "If spin–orbit coupling, which this response leaves out, makes the real gap narrower than r²SCAN's is without it, the electrons' response is probably larger.", "Where a cation has a lone pair, as Pb, Bi and Sn can, r²SCAN can greatly overstate the polar distortion, as it did in PbTiO₃ and Sn₂P₂S₆.", "The tests that give the known error had no compound of Bi.", "The remaining notes are on the crystal's structure and ground state.", "Without spin–orbit coupling, the gap in r²SCAN+rVV10 of a compound of Pb, Bi or Po can be far wider than the real one, as it is in PbTe and Bi₂Te₃.", "With spin–orbit coupling a gap in r²SCAN+rVV10 is usually too narrow, so it needn't be nearer the real one than the gap without."], "values": {"powder_d_pm_per_V": 27.2, "largest_d_with_pump_and_harmonic_polarised_alike_pm_per_V": 38.2, "light_polarised_for_that_d": "along c", "d_pm_per_V": {"d33": -38.2, "d32": 29.2, "d31": 26.1}, "refractive_indices_for_light_polarised": {"along a": 3.364, "along b": 3.276, "along c": 3.313}, "miller_ratio_pm_per_V": 0.027}, "structure": {"cell": {"a": 10.984, "b": 13.597, "c": 6.538}, "sites": [["Bi", "4a", 0, 0.1019, 0], ["Bi", "8b", 0.1861, 0.3959, 0.0706], ["Ga", "4a", 0, 0.3022, 0.6146], ["S", "4a", 0, 0.2798, 0.2744], ["S", "4a", 0, 0.4553, 0.7572], ["S", "8b", 0.1608, 0.028, 0.2877], ["S", "8b", 0.1639, 0.2353, 0.7826]], "relaxed_in": "r²SCAN+rVV10", "starting_structure": "a calculated one from the Alexandria database"}, "ground_state": {"method": "r²SCAN+rVV10", "program": "dft", "energy_above_hull_meV_per_atom": 34, "magnetic_order": "none"}, "notes_on_the_results": {"notes": ["Miller's ratio is the powder's d over the cube of the mean linear susceptibility. The run bounds its own numerical error at 0.02 pm/V in an entry of d."]}, "run_times": {"this_property": ["r²SCAN DFPT Raman tensors and χ⁽²⁾ with their ground state (20 atoms, 36 k-points, 150-point k-mesh for the density and further k-points of its own for the field's response): 17 min on 16 vCPUs (Intel Xeon)."]}}